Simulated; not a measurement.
{"formula": "La2OSe2", "space_group": "Pnma", "property": "band gap", "method": {"name": "HSE06, without phonons or spin–orbit coupling, but for the values that name the coupling", "program": "dft", "known_error": "In our tests on 150 semiconductors to which it gave 1 to 4 eV, HSE06 missed the measured gap by 0.3 eV on average, and was up to about 1 eV too narrow in ionic ones."}, "caution": "The crystal's structure or ground state is in some doubt; see the notes after the results.", "structure": {"cell": {"a": 16.381, "b": 4.173, "c": 7.355}, "sites": [["La", "4c", 0.0367, 0.25, 0.2003], ["La", "4c", 0.1686, 0.25, 0.7588], ["O", "4c", 0.0329, 0.25, 0.8697], ["Se", "4c", 0.3265, 0.25, 0.5463], ["Se", "4c", 0.3953, 0.25, 0.008]], "relaxed_in": "r²SCAN+rVV10", "starting_structure": "a calculated one from the Alexandria database"}, "values": {"band_gap_eV": 2.56, "gap_type": "direct", "valence_top_at": "Γ", "conduction_bottom_at": "Γ", "least_direct_gap_eV": 2.56, "band_gap_with_spin_orbit_eV": 2.53}, "ground_state": {"method": "r²SCAN+rVV10", "program": "dft", "energy_above_hull_meV_per_atom": 5, "band_gap_eV": 2.11, "magnetic_order": "none"}, "notes_on_the_results": {"notes": ["The gap with spin–orbit coupling is HSE06's, less the 0.03 eV that the coupling takes from the gap in r²SCAN on this structure.", "The remaining notes are on the crystal's structure and ground state.", "Another structure of this formula, one from the Materials Project in space group P2_1/c, lies 5 meV per atom below the crystal."]}, "run_times": {"this_property": ["HSE06 single point with band energies (20 atoms, 24 k-points, bands at 2 k-points): 47 s on 32 vCPUs (Intel Xeon).", "r²SCAN single point, 2 runs (20 atoms): 15 s (16 k-points) and 45 s (80 k-points) on 4 vCPUs (AMD EPYC).", "r²SCAN single point with band energies (20 atoms, 16 k-points, bands at 44 k-points): 15 s on 16 vCPUs (AMD EPYC).", "r²SCAN single point with band energies (20 atoms, 16 k-points, bands at 4 k-points): 18 s on 4 vCPUs (AMD EPYC).", "r²SCAN+SOC single point with band energies (20 atoms, 16 k-points, with a search for the band edges over many further k-points): 33 s on 16 vCPUs (AMD EPYC).", "Together these used 43 vCPU-minutes.", "Of these, the runs added for a study of the band edges with spin–orbit coupling (methods run: r²SCAN, r²SCAN+SOC) used 18 vCPU-minutes.", "A calculation may also rest on runs that weren't added for it."]}}